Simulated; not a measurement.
{"fragment": "CH4", "formula": "CH4", "face": "Ti₅Si₃(0001)", "about": "Part of a network of reactions for the thermal atomic layer deposition of Ti5Si3 on itself. The slab was cut from the crystal at rev-vdW-DF2's lattice (a = 7.444, c = 5.105 Å), and is 7.7 Å thick, with its lowest 53% of atoms held and Si and Ti outermost. In rev-vdW-DF2 it had the lowest surface energy of 13 endings of 3 low-index faces that aren't polar, each in its smallest cell, at chemical potentials midway between those of the film's equilibria with its two neighbouring solids. It's a magnet in rev-vdW-DF2, with up to 0.3 μB on an atom, and the learned potentials that proposed its structures take no spin. In rev-vdW-DF2's tests of this slab with Cl, CO and an adatom, a finer k-mesh than the energies' moved an energy of adsorption by up to 0.005 eV (0.2%), and more held layers by 0.08 eV (3.8%), where the percentages are of those energies' mean size. The moments lie in the slab's held underside, and the calculated crystal has none. They vary by a few μB a cell with the method and the k-mesh, at little cost in energy. r²SCAN+rVV10 would make the clean slab a stronger magnet, and 10 meV an atom lower than without spin, but that state isn't used.", "method": "Plane-wave PAW DFT. rev-vdW-DF2 made the structures and vibrations, from starts that learned potentials proposed, and r²SCAN+rVV10, optB88-vdW and RPBE are single points on those structures. optB88-vdW is close kin to rev-vdW-DF2, so their agreement shows little, and RPBE has no dispersion, so it binds large fragments too weakly. A star marks what is adsorbed. Each fragment is alone in its cell on a clean face, where a film that grows is crowded and rough. Energies are electronic, with no zero-point energy unless they say so. The slab is Ti54Si36, with its lowest 48 atoms held, in a cell of 1.44 nm² by 25 Å, with a dipole correction. Its k-mesh is 2×2 shifted for structures and 3×3 shifted for energies, which are extrapolated from a Gaussian smearing of 0.2 eV. Each energy had a search for lower electronic states. rev-vdW-DF2's also tested for a magnet, and the other methods have spin only where it found one. Free molecules and solids were relaxed in rev-vdW-DF2 too, in cells and meshes of their own, and each method has one cutoff for them and the slab. Atoms count as bonded within 1.22 times the sum of their covalent radii plus 0.1 Å, and hollows of different stacking aren't told apart. Wavenumbers are with the slab held still, so by the reduced mass the stretch of a bond to one of its atoms is too low, by up to about half where that atom is much the lighter.", "search": "The learned potential PET-MAD relaxed 32 starts, which were made by docking it at random sites. It then tried 16 changes to the lowest. Another learned potential relaxed 96 more starts. DFT relaxed 5 of the proposed structures.", "known_errors": ["Against 9 binding energies of H, O and small molecules on Ru, Rh and Ir, derived from measurements, the mean absolute error was 0.33 eV (29% of the mean size) in rev-vdW-DF2, 0.49 (43%) in r²SCAN+rVV10, 0.33 (29%) in optB88-vdW and 0.29 (25%) in RPBE. In rev-vdW-DF2, all of them were too strong. RPBE's error is mostly that of NH₃ and two alkanes, which it binds too weakly or not at all. In rev-vdW-DF2, 7 differences between them of over 0.2 eV (0.61 on average) were 25% off, and 100% had the right sign. So rev-vdW-DF2 missed our pass mark (0.2 eV and 25%, with differences under 50% off and 85% right in sign). Trends between faces are barely tested. No measured case had a halogen, a precursor or a large ligand, or was on Mo or a compound.", "A random 75 early fragments were searched again, about three times as hard and from another seed. In rev-vdW-DF2 that found a state over 0.1 eV lower (3% of a mean formation energy) in 6 of them, by at most 0.8 eV. The larger ones among them had had about 50 to 65 starts on PET-MAD, where later ones have 112."], "adsorption_energy_eV": {"reaction": "CH4(g) → CH4*", "rev-vdW-DF2": -0.24, "r²SCAN+rVV10": -0.28, "optB88-vdW": -0.24, "RPBE": 0.12, "range": "0.40 eV, 182% of their mean size (0.04 eV without RPBE)", "signs": "differ, but only by RPBE's"}, "desorption": {"about": "Whole, by detailed balance with an ideal gas, assuming that every collision sticks with no barrier, on 15 sites a nm². It may react sooner. The adsorbate's atoms vibrate harmonically on a rigid slab, with imaginary modes and those under 50 cm⁻¹ raised to that, which understates the entropy of what is loosely bound.", "°C": [200, 300, 400], "rev-vdW-DF2_zero_point_change_on_adsorbing_eV": 0.03, "free_energy_of_adsorption_at_10_Pa_eV": {"rev-vdW-DF2": [0.7, 0.89, 1.07], "r²SCAN+rVV10": [0.66, 0.85, 1.03], "optB88-vdW": [0.7, 0.88, 1.06]}, "log10_rate_constant_per_s": {"rev-vdW-DF2": [11.8, 12.1, 12.2], "r²SCAN+rVV10": [11.4, 11.7, 11.9], "optB88-vdW": [11.7, 12.0, 12.2], "range": [0.4, 0.4, 0.3]}, "unbound_at_this_structure_or_too_weakly_bound_for_a_rate_in": ["RPBE"]}, "in_rev-vdW-DF2": {"bonded": "no bond to the slab", "bonds_to_the_slab_Å": "none, and the nearest contact is 2.32 Å", "own_bonds_Å": {"C1–H2": 1.1, "C1–H3": 1.1, "C1–H4": 1.11, "C1–H5": 1.1}, "bader_charge_e": -0.05, "bader_charges_e": {"C1": -0.07, "H2": 0.03, "H3": -0.0, "H4": -0.04, "H5": 0.03}, "work_function_eV": {"clean": 4.54, "with_it": 4.3}, "moment_of_the_cell_μB": {"clean": 2.07, "with_it": 1.83}, "largest_move_of_a_slab_atom_Å": 0.13, "wavenumbers_cm-1": "56 91 104 132 197 259 1205 1297 1321 1467 1519 2817 2942 3022 3072", "structure_Å": "C1 0.00 0.00 2.74; H2 0.52 0.68 3.42; H3 0.76 -0.54 2.14; H4 -0.70 0.61 2.13; H5 -0.60 -0.73 3.29"}, "doubts": ["Some of these results are doubtful; see the notes after them."], "notes_on_the_results": {"doubts": ["It has no spin in r²SCAN+rVV10, which would make the slab a stronger magnet. Its energy includes rev-vdW-DF2's change with spin less the clean slab's, of -0.01 eV.", "It had the program's warning on its electronic state: unconfirmed state."]}, "run_times": ["a search for a fragment's poses with the learned potential PET-MAD (95 atoms): 403 s on 16 vCPUs (Intel Xeon).", "relaxations with a learned potential, and not DFT (95 atoms): 14 s on one shared H100.", "rev-vdW-DF2 relaxation of a slab, 6 runs (90 to 95 atoms): 360 to 1,846 s each on 16 vCPUs (AMD EPYC, Intel Xeon).", "rev-vdW-DF2 single point on a slab, with a search for lower electronic states, 5 runs (90 to 95 atoms): 38 to 9,352 s each on 16 vCPUs (AMD EPYC, Intel Xeon).", "r²SCAN+rVV10 single point on a slab, with a search for lower electronic states, 2 runs (90 to 95 atoms): 293 to 334 s each on 16 vCPUs (Intel Xeon).", "optB88-vdW single point on a slab, with a search for lower electronic states, 2 runs (90 to 95 atoms): 889 to 1,592 s each on 16 vCPUs (AMD EPYC).", "RPBE single point on a slab, with a search for lower electronic states, 2 runs (90 to 95 atoms): 1,175 to 2,177 s each on 16 vCPUs (AMD EPYC, Intel Xeon).", "rev-vdW-DF2 force constants of an adsorbate by finite differences in the DFT code (95 atoms): 1,539 s on 16 vCPUs (Intel Xeon)."]}